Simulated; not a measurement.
{"formula": "Ru2RhGa3", "space_group": "P4/mmm", "property": "orbital make-up of the electronic states", "method": {"name": "r²SCAN, with Löwdin's projections of the states", "program": "our DFT code", "known_error": "In our tests on 61 crystals, our DFT code and VASP agreed within 0.05 eV on a centre and 1 point on a share nine times in ten, but another choice of orbitals often changes a share by 10 to 60% of itself, and typically moves a centre by 0.1 eV, or by 0.3 for an early metal's d and 0.7 for a metal's p."}, "notes": ["Our DFT code projects the states on free atoms' orbitals, made orthogonal by Löwdin's method, and our own script averages over energy, so counts and shares are approximate.", "A shell's centre is the mean energy of the middle 80% of its filled states, over all its element's atoms, and its marks are the means around their 10% and 90% points. Its count includes its share of the bonds, so a formally empty shell has one too.", "Energies are from the Fermi level, and states are counted down to −12 eV, or −17 for Ga 4s and Ga 4p. A shell may have gaps between its marks, so its centre is a mean and needn't be a level. Weight in a distant band can pull a mark far out, and the centre too.", "Densities of states are of both spins, and are converged to about 5%, except beside narrow peaks and in dips. Those at the Fermi level are averaged over about 0.1 eV, so beside a steep edge they take in its tail.", "The rest of the states lies in shells that aren't named, such as most elements' outer s, or in no orbital, as between the atoms. Most metals' empty p shells aren't projected on, so their neighbours' counts and shares take in part of that weight."], "caution": "The crystal's structure or ground state is in some doubt; see the notes after the results.", "values": {"filled_shells": {"Ru 4d": {"electrons_per_atom": 7.5, "centre_eV": -2.06, "lower_mark_eV": -5.1, "upper_mark_eV": -0.4}, "Rh 4d": {"electrons_per_atom": 8.4, "centre_eV": -2.66, "lower_mark_eV": -5.1, "upper_mark_eV": -1.0}, "Ga 4s": {"electrons_per_atom": 0.9, "centre_eV": -7.6, "lower_mark_eV": -9.7, "upper_mark_eV": -4.9}, "Ga 4p": {"electrons_per_atom": 2.0, "centre_eV": -4.13, "lower_mark_eV": -8.2, "upper_mark_eV": -1.2}}, "states_at_the_fermi_level_per_eV_per_atom": 0.6, "mean_states_per_eV_per_atom_in_ranges_from_the_fermi_level": {"−1.5 to 0 eV": 1.02, "−0.3 to 0 eV": 0.83, "0 to 0.3 eV": 0.38, "0 to 1.5 eV": 0.26}, "shares_at_the_fermi_level_percent": {"Ru 4d": 75, "Rh 4d": 11, "Ga 4p": 9, "Ga 4s": 1, "the rest": 3}, "states_at_the_fermi_level_per_eV_per_atom_of_its_element": {"Ru 4d": 1.35, "Rh 4d": 0.41, "Ga 4s": 0.016, "Ga 4p": 0.11}}, "structure": {"cell": {"a": 2.997, "c": 8.999}, "sites": [["Ru", "2g", 0, 0, 0.3329], ["Rh", "1a", 0, 0, 0], ["Ga", "1d", 0.5, 0.5, 0.5], ["Ga", "2h", 0.5, 0.5, 0.1706]], "relaxed_in": "r²SCAN", "starting_structure": "a calculated one from the Alexandria database"}, "ground_state": {"method": "r²SCAN", "program": "our DFT code", "energy_above_hull_meV_per_atom": 9, "magnetic_order": "none"}, "notes_on_the_results": {"notes": ["Within 1.5 eV of the Fermi level the density of states, per eV and atom and averaged over about 0.1 eV, is highest (1.28) at −1.20 eV. It stays above half of that from −2.53 to −0.03 eV, which reaches beyond those 1.5 eV. Within 1.5 eV of the Fermi level it is lowest (0.19) at +0.55 eV.", "The remaining notes are on the crystal's structure and ground state.", "Another structure of this formula, one built by analogy with a form of LiRu₂Ga₃, in space group Cmmm, lies 8 meV per atom below the crystal."]}, "run_times": {"this_property": ["Our DFT code, r²SCAN single point with density of states (6 atoms, 576 k-points, 3,872-point k-mesh for the density of states): 68 s on 4 vCPUs (Intel Xeon)."]}}